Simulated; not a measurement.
{"formula": "YPdPtIn", "space_group": "P6_3mc", "property": "relaxed structure and formation energy", "method": {"name": "r²SCAN", "program": "our DFT code", "known_error": "On alloys and other crystals with few anions or none in our tests, it missed measured formation enthalpies by 0.05 eV per atom and volumes by 1.5% on average. Its competing phases and elements may have used any of our builds. Put on one zero, their energies agreed within 0.13 meV per atom in nine of ten, but about one magnetic run in fifty ended in another state."}, "notes": ["A learned potential took the relaxation's first steps, and DFT finished it. No distortion of lower symmetry was looked for, except any that an order of spins or orbitals brings, so the crystal may be unstable against one.", "The values with spin–orbit coupling rest on a further run, with no atom moved. All the others leave it out. In our tests on six compounds, our DFT code and VASP differed by 0.01 eV per atom on average in the coupling's effect on the formation energy.", "The hull is built from a list of measured and predicted phases of these elements, in the same method. Most of those were relaxed by a learned potential and then loosely by DFT, which in a few left the potential's cell as it was.", "In our tests the cohesive energies of 22 transition metals missed by 0.4 eV per atom on average, and a compound carries its elements' errors in proportion.", "The states at the Fermi level are averaged over about 0.1 eV.", "The formation energy is relative to hcp Y (ferromagnetic in r²SCAN, unlike the real metal; the moments lower that metal by about 40 meV per Y atom), fcc Pd (ferromagnetic in r²SCAN, unlike the real metal; the moments lower that metal by about 10 meV per Pd atom), fcc Pt and tetragonal In.", "Our list of phases has no other structure of this formula, so none was compared."], "structure": {"cell": {"a": 4.557, "c": 8.98}, "sites": [["Y", "2b", "1/3", "2/3", 0], ["Pd", "2b", "1/3", "2/3", 0.3367], ["Pt", "2b", "1/3", "2/3", 0.6596], ["In", "2a", 0, 0, 0.246]], "relaxed_in": "r²SCAN", "before_relaxation": {"source": "a calculated one from the Open Quantum Materials Database", "space_group": "P6_3mc", "cell": {"a": 4.596, "c": 8.998}, "sites": [["Y", "2b", "1/3", "2/3", 0], ["Pd", "2b", "1/3", "2/3", 0.3357], ["Pt", "2b", "1/3", "2/3", 0.6591], ["In", "2a", 0, 0, 0.2458]]}}, "values": {"formation_energy_eV_per_atom": -0.993, "energy_above_hull_meV_per_atom": 0, "cohesive_energy_eV_per_atom": 5.07, "band_gap_eV": 0.0, "states_at_fermi_level_per_eV_per_atom": 0.58, "unenhanced_sommerfeld_coefficient_mJ_per_K2_per_mol_of_atoms": 1.36, "density_g_per_cm3": 10.39, "volume_Å3_per_atom": 20.19, "magnetic_order": "none", "formation_energy_with_spin_orbit_eV_per_atom": -0.976, "band_gap_with_spin_orbit_eV": 0.0, "states_at_fermi_level_with_spin_orbit_per_eV_per_atom": 0.59, "dimensions_of_bonding": 3, "is_polar": true, "nearest_neighbours_Å": {"Pt–In": 2.74, "Pd–In": 2.75, "Y–Pt": 3.0}, "neighbours": {"Y": "4 Pt (3 at 3.00 and 1 at 3.06 Å), 4 Pd (3 at 3.01 and 1 at 3.02 Å) and 6 In (3 at 3.44 and 3 at 3.48 Å)", "Pd": "3 In at 2.75 Å, 4 Pt (1 at 2.90 and 3 at 3.07 Å) and 4 Y (3 at 3.01 and 1 at 3.02 Å)", "Pt": "3 In at 2.74 Å, 4 Pd (1 at 2.90 and 3 at 3.07 Å) and 4 Y (3 at 3.00 and 1 at 3.06 Å)", "In": "3 Pt at 2.74 Å, 3 Pd at 2.75 Å and 6 Y (3 at 3.44 and 3 at 3.48 Å)"}, "lowest_mixture_of_other_formulas": [{"formula": "Y2PdPt3In2", "space_group": "P3m1", "share_of_atoms": 0.367, "formation_energy_eV_per_atom": -1.034, "structure_is_from": "OQMD"}, {"formula": "YPtIn", "space_group": "P-62m", "share_of_atoms": 0.337, "formation_energy_eV_per_atom": -1.126, "structure_is_from": "the Materials Project"}, {"formula": "YPd3", "space_group": "Pm-3m", "share_of_atoms": 0.184, "formation_energy_eV_per_atom": -0.883, "structure_is_from": "the Materials Project"}, {"formula": "Pd13In9", "space_group": "P-3m1", "share_of_atoms": 0.112, "formation_energy_eV_per_atom": -0.588, "structure_is_by_analogy": true}], "energy_above_that_mixture_meV_per_atom": -6}, "notes_on_the_results": {"notes": ["The relaxed crystal is itself among the listed phases, one from OQMD.", "No lower state came from starting with parallel or opposed spins."]}, "run_times": {"relaxation_and_ground_state": ["The learned potential PET-MAD, first guess at the structure, which DFT may not use (8 atoms): 14 s on 4 vCPUs (AMD EPYC).", "Our DFT code, r²SCAN single point, 7 runs (8 atoms): from 11 s (256 k-points, light settings) to 25 s (726 k-points) on 4 vCPUs (AMD EPYC), summing to 2.0 min.", "Our DFT code, r²SCAN single point, 3 runs (16 atoms, 128 k-points, spin-polarised, light settings): 14 to 21 s each on 16 vCPUs (AMD EPYC), summing to 55 s.", "Our DFT code, r²SCAN relaxation (8 atoms, 320 k-points, 5 steps): 25 s on 4 vCPUs (AMD EPYC).", "Our DFT code, r²SCAN single point with band energies (8 atoms, 405 k-points, bands at 147 k-points): 34 s on 4 vCPUs (AMD EPYC).", "Our DFT code, r²SCAN single point with density of states (8 atoms, 196 k-points, 1,568-point k-mesh for the density of states): 28 s on 4 vCPUs (AMD EPYC).", "Our DFT code, r²SCAN+SOC single point with density of states (8 atoms, 196 k-points, 1,568-point k-mesh for the density of states): 27 s on 16 vCPUs (AMD EPYC).", "Together these used 37 vCPU-minutes."]}}